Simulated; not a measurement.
{"subject": "A step of wet etching: the Ti–N bond of TiF₃–NH₂, attacked in water by HCl, with 3 further water molecules", "context": "The cluster is a free molecule that stands for one site of the oxidised surface of a nitride of Ti, with no lattice to hold it. A metal starts with at most four neighbours here, fewer than it has in many solids, and so may react far more easily than its film. Its levels include its uptake of water, which is taken to be fast, so they aren't like for like with a nonmetal's. It can take up only the case's own few waters, which it shares with any second metal, so it may still have too few. The etchant is met in hydrochloric acid and the SC-2 clean. Clusters and etchants are crossed systematically, so this needn't be a workable etch, and one step's rate isn't a film's etch rate.", "cluster_smiles": "[F][Ti:1]([F])([F])[NH2:2]", "etchant_smiles": "[ClH:3]", "numbered_atoms": "1 is the centre, 2 leaves it, and 3 or an atom like it attacks. Protons on N, O, S and halogens are free to move, so the names are of the starting forms.", "total_charge": 0, "method": {"search": "A learned potential (OrbMol-v2), with a correction for the solvent that we fitted to DFT, searched at random for the complexes, intermediates and saddles, with protons passing directly or by way of the other molecules. It kept only paths on which the named etchant breaks the named bond, though a water may bind the centre too, and which leave the cluster's other bonds whole. So an attack by another of the molecules, on another bond or on a capping group may be faster. Most of that search ran on a quicker network that we taught to copy the potential, which then refined the lowest. A second search tried more of the waters on each metal, and other ways of sharing them and their protons, at the minima and saddles of the likelier paths, and a third did so again at those that then seemed to decide the barrier. DFT converged those that seemed clearly lower, and ωB97M-V chose among them. B3LYP-D4 binds each of a metal's ligands about 10 kJ/mol more weakly than ωB97M-V. That, and its liking for H₃O⁺, were then allowed for in choosing those forms, the paths and the side wells. All structures are closed shells, so no path by way of radicals, or of the solid's own electrons and holes, was searched.", "structures_and_vibrations": "B3LYP-D4 in PySCF, in a C-PCM continuum of water with SMD's radii (but at least 2 Å for metals), then converged the lowest candidates, followed each saddle downhill to both its ends by relaxations in short steps, and gave the vibrations, by differences of its forces. Its basis is def2-SVP on H to F, and def2-TZVP on heavier atoms without the main groups' f functions, with diffuse functions on N, chalcogens and halogens. Every structure, vibration and energy here is from DFT or beyond. ", "energies": "Final energies are single points by PySCF, in the def2-TZVPD basis with density fitting, in SMD's continuum of water at 25 °C, with SMD18's radii for Br and I and at least 2 Å for each metal. Elements past Kr have def2's scalar-relativistic core potentials, and there is no other relativity, no spin–orbit coupling and no counterpoise correction. The second continuum is C-PCM, with 1.2 times the van der Waals radii (1.32 Å for H, and at least 2.4 Å for metals) and no surface tensions. The values in a vacuum are on the same structures. There most ions with two or more negative charges don't bind their last electrons, which only the basis holds in. CCSD(T) is a composite estimate of its basis limit in a vacuum, with ωB97M-V's solvation energy added: Hartree–Fock in quadruple zeta, MP2's correlation extrapolated from triple and quadruple zeta (both by PySCF), and Psi4's DLPNO-CCSD(T) less its local MP2 in triple zeta, with its normal cut-offs, but for a tight one on pairs and looser ones on triples. The bases are jun-cc-pV(n+d)Z for H, B to F and Al to Cl, cc-pwCVnZ for the d block, and aug-cc-pwCVnZ less its highest diffuse shell for the heavier p block, with core potentials from Cu on. The d block's outer cores and the heavier p block's d shells are correlated, and other cores are frozen. On 14 small reactions of ours, the local approximation was 0.014 eV (0.6% of their mean size) from canonical CCSD(T) on average, and at most 0.04 eV (3%), and bound every complex a little too weakly.", "charges_and_bond_orders": "Charges, Wiberg's bond orders (both in intrinsic atomic orbitals) and frontier levels are ωB97M-V's in SMD. Atoms are numbered by their lines in that point's own structure, and angles are in degrees.", "free_energies": "A free energy adds to each method's energy the zero-point and thermal terms of a rigid rotor and harmonic oscillator, with Grimme's free-rotor entropy for soft modes, at 1 mol/L. Each state is the lowest arrangement that was found for it, with no symmetry number or entropy of conformers, so values are for one bond. Changes of conformer and of hydrogen bonds, the moves of protons away from an intermediate's centre or within the reactants' and products' complexes, and a metal's uptake of water are all taken to be fast.", "barriers_and_rates": "The barrier is the largest rise in free energy along the path, from the separate reactants, their complex, or any intermediate that is reached before that rise's top. B3LYP-D4, with estimated thermal terms, judges which minima off the path are so reached. But where such a minimum seemed deep enough to raise the barrier, and its way in lay within about 30 kJ/mol of that top, ωB97M-V at 25 °C settles it for all methods. Every method's barrier is along the path that is lowest by ωB97M-V, which needn't be its own lowest. Rates are Eyring's, with no tunnelling or recrossing. The continuum is that of pure water at 25 °C at every temperature, which is a rough stand-in for a hot or concentrated bath, and its own entropy is counted in the energy. Bringing molecules together costs a gas's entropy here, so a barrier from the separate reactants probably grows too fast with temperature, by roughly 15 kJ/mol in 100 K, and these rates give no reliable activation energy."}, "known_errors": "These calculations missed their check against measurements, in every method. On 31 measured rates of molecules in water, ωB97M-V's barriers are 13 kJ/mol (17%) off on average, which is over a hundredfold in rate. It orders 49 of 53 clearly different pairs of molecules' rates rightly, but its differences are about as far off as the measured ones are large. Against 19 etch rates of Si, Ge and their compounds, each taken as one site's barrier, it's 27 kJ/mol (30%) off, and orders only 16 of 21 clear pairs rightly, so it doesn't predict selectivities. Its 22 activation energies are 30 kJ/mol (51%) too low on average. No molecule tested an oxidation, fluoride's attack on Si, or any bond of Si or Ge but Si–O, and nothing tested HfO₂, ZrO₂, a low-k film or any III–V compound but AlN. For metals, ωB97M-V's barriers are 15 kJ/mol (29%) too low on average for eight exchanges on dissolved Al and Ga. Against nine etch rates of metals' oxides they are 44 (54%) too low, and order only 8 of 14 clear pairs rightly. In our own tests, three new searches in place of the one, with an earlier and less thorough way of following them up, moved 102 barriers by 4 kJ/mol (6%) on average, 13 of them by over 10, and by at most 26. Converging and vibrating the structures again in a triple-zeta basis on every atom moved 21 smaller cases' barriers by 1.2 kJ/mol (1.4%) on average, and by at most 4. The forces leave out the grid's response. Adding it, on a finer grid, moved 34 structures' free energies by 0.3 kJ/mol on average (0.4% of a typical barrier), and by at most 3.", "separate_reactants": {"about": "The zero of every level is the cluster alone at 1 mol/L, and the etchant together with its waters at 1 mol/L, each in the continuum. That leaves out the coming together of Cl⁻ and H₃O⁺ from a dilute bath, whose free energy is +22 kJ/mol by ωB97M-V at 1 mol/L, from three waters round each. Its metal has taken up no more water there, so the other levels include any that it then binds.", "cluster": {"centre": "Ti2", "centre's_charge": 1.67, "centre's_neighbours": [{"atoms": "Ti2–N1", "group": "NH₂, which leaves", "length_ang": 1.842, "bond_order": 1.2, "charge": -0.86, "hydrogen_bonds_accepted": 0}, {"atoms": "Ti2–F3", "group": "F", "length_ang": 1.781, "bond_order": 0.84, "charge": -0.48, "hydrogen_bonds_accepted": 0, "angle_from_the_leaving_atom": 108}, {"atoms": "Ti2–F4", "group": "F", "length_ang": 1.782, "bond_order": 0.84, "charge": -0.48, "hydrogen_bonds_accepted": 0, "angle_from_the_leaving_atom": 108}, {"atoms": "Ti2–F5", "group": "F", "length_ang": 1.799, "bond_order": 0.78, "charge": -0.51, "hydrogen_bonds_accepted": 0, "angle_from_the_leaving_atom": 109}], "highest_filled_eV": -10.51, "lowest_empty_eV": 0.064}, "etchant_with_its_waters": {"molecules": "Cl⁻ + H₃O⁺ + 2 H₂O", "highest_filled_eV": -9.665}}, "mechanism": "binding first: the metal takes a new group, beside its waters or in place of one, and the bond breaks afterwards", "lowest_path_found": [{"point": "the reactants' complex", "molecules": "TiH₇NO₂F₃⁺ + Cl⁻ + H₂O", "free_energy_at_25_C_kJ_per_mol": {"ωB97M-V": -109.8, "PBE0-D3(BJ)": -97.3, "r²SCAN-D4": -107.8, "LC-ωPBE-D3(BJ)": -107.5, "CCSD(T)": -114.2, "ωB97M-V in C-PCM": -121.4}, "energy_without_thermal_terms_by_ωB97M-V_kJ_per_mol": -178.6, "centre": "Ti2", "centre's_charge": 1.66, "centre's_neighbours": [{"atoms": "Ti2–N5", "group": "NH₃, which leaves", "length_ang": 2.191, "bond_order": 0.39, "charge": -0.8, "hydrogen_bonds_accepted": 0}, {"atoms": "Ti2–F1", "group": "F", "length_ang": 1.797, "bond_order": 0.84, "charge": -0.47, "hydrogen_bonds_accepted": 0, "angle_from_the_leaving_atom": 86}, {"atoms": "Ti2–F3", "group": "F", "length_ang": 1.805, "bond_order": 0.82, "charge": -0.48, "hydrogen_bonds_accepted": 0, "angle_from_the_leaving_atom": 168}, {"atoms": "Ti2–F4", "group": "F", "length_ang": 1.79, "bond_order": 0.85, "charge": -0.46, "hydrogen_bonds_accepted": 0, "angle_from_the_leaving_atom": 90}, {"atoms": "Ti2–O8", "group": "OH₂", "length_ang": 2.081, "bond_order": 0.4, "charge": -0.71, "hydrogen_bonds_accepted": 0, "angle_from_the_leaving_atom": 83}, {"atoms": "Ti2–O9", "group": "OH₂", "length_ang": 2.087, "bond_order": 0.38, "charge": -0.7, "hydrogen_bonds_accepted": 0, "angle_from_the_leaving_atom": 83}]}, {"point": "saddle 1", "what": "Between the two ends of its descents, Ti2–Cl6 forms and H17 moves from O8 to O9.", "unstable_mode_per_cm": "91i", "that_mode_mostly_changes": ["Ti2–Cl6"], "free_energy_at_25_C_kJ_per_mol": {"ωB97M-V": -57.5, "PBE0-D3(BJ)": -51.1, "r²SCAN-D4": -62.4, "LC-ωPBE-D3(BJ)": -56.0, "CCSD(T)": -61.1, "ωB97M-V in C-PCM": -63.4}, "energy_without_thermal_terms_by_ωB97M-V_kJ_per_mol": -121.8, "centre": "Ti2", "centre's_charge": 1.61, "centre's_neighbours": [{"atoms": "Ti2–N5", "group": "NH₃, which leaves", "length_ang": 2.19, "bond_order": 0.38, "charge": -0.79, "hydrogen_bonds_accepted": 0}, {"atoms": "Ti2–F1", "group": "F", "length_ang": 1.824, "bond_order": 0.73, "charge": -0.54, "hydrogen_bonds_accepted": 0, "angle_from_the_leaving_atom": 83}, {"atoms": "Ti2–F3", "group": "F", "length_ang": 1.874, "bond_order": 0.63, "charge": -0.54, "hydrogen_bonds_accepted": 1, "angle_from_the_leaving_atom": 172}, {"atoms": "Ti2–F4", "group": "F", "length_ang": 1.787, "bond_order": 0.85, "charge": -0.47, "hydrogen_bonds_accepted": 0, "angle_from_the_leaving_atom": 88}, {"atoms": "Ti2–Cl6", "group": "Cl", "length_ang": 3.234, "bond_order": 0.12, "charge": -0.73, "hydrogen_bonds_accepted": 1, "angle_from_the_leaving_atom": 78}, {"atoms": "Ti2–O7", "group": "OH", "length_ang": 1.807, "bond_order": 1.04, "charge": -0.76, "hydrogen_bonds_accepted": 0, "angle_from_the_leaving_atom": 89}], "other_changing_bonds": [{"atoms": "O8–H17", "length_ang": 1.087, "bond_order": 0.55}, {"atoms": "O9–H17", "length_ang": 1.38, "bond_order": 0.28}]}, {"point": "intermediate 1", "what": "an intermediate with the bond whole, and a new group other than water on the metal", "molecules": "TiH₅NOClF₃ + 2 H₂O", "free_energy_at_25_C_kJ_per_mol": {"ωB97M-V": -112.2, "PBE0-D3(BJ)": -100.2, "r²SCAN-D4": -112.5, "LC-ωPBE-D3(BJ)": -107.2, "CCSD(T)": -123.0, "ωB97M-V in C-PCM": -121.0}, "energy_without_thermal_terms_by_ωB97M-V_kJ_per_mol": -179.0, "centre": "Ti2", "centre's_charge": 1.52, "centre's_neighbours": [{"atoms": "Ti2–N5", "group": "NH₃, which leaves", "length_ang": 2.205, "bond_order": 0.37, "charge": -0.77, "hydrogen_bonds_accepted": 0}, {"atoms": "Ti2–F1", "group": "F", "length_ang": 1.804, "bond_order": 0.83, "charge": -0.48, "hydrogen_bonds_accepted": 0, "angle_from_the_leaving_atom": 85}, {"atoms": "Ti2–F3", "group": "F", "length_ang": 1.826, "bond_order": 0.76, "charge": -0.52, "hydrogen_bonds_accepted": 0, "angle_from_the_leaving_atom": 86}, {"atoms": "Ti2–F4", "group": "F", "length_ang": 1.852, "bond_order": 0.68, "charge": -0.52, "hydrogen_bonds_accepted": 1, "angle_from_the_leaving_atom": 84}, {"atoms": "Ti2–Cl6", "group": "Cl", "length_ang": 2.316, "bond_order": 0.8, "charge": -0.46, "hydrogen_bonds_accepted": 0, "angle_from_the_leaving_atom": 177}, {"atoms": "Ti2–O8", "group": "OH₂", "length_ang": 2.093, "bond_order": 0.39, "charge": -0.71, "hydrogen_bonds_accepted": 0, "angle_from_the_leaving_atom": 84}]}, {"point": "saddle 2", "what": "Between the two ends of its descents, Ti2–N5 breaks.", "unstable_mode_per_cm": "127i", "that_mode_mostly_changes": ["Ti2–N5"], "free_energy_at_25_C_kJ_per_mol": {"ωB97M-V": -47.7, "PBE0-D3(BJ)": -38.7, "r²SCAN-D4": -53.4, "LC-ωPBE-D3(BJ)": -42.1, "CCSD(T)": -56.6, "ωB97M-V in C-PCM": -55.4}, "energy_without_thermal_terms_by_ωB97M-V_kJ_per_mol": -107.5, "centre": "Ti2", "centre's_charge": 1.52, "centre's_neighbours": [{"atoms": "Ti2–N5", "group": "NH₃, which leaves", "length_ang": 3.031, "bond_order": 0.07, "charge": -0.85, "hydrogen_bonds_accepted": 1}, {"atoms": "Ti2–F1", "group": "F", "length_ang": 1.81, "bond_order": 0.8, "charge": -0.49, "hydrogen_bonds_accepted": 0, "angle_from_the_leaving_atom": 74}, {"atoms": "Ti2–F3", "group": "F", "length_ang": 1.811, "bond_order": 0.77, "charge": -0.51, "hydrogen_bonds_accepted": 0, "angle_from_the_leaving_atom": 72}, {"atoms": "Ti2–F4", "group": "F", "length_ang": 1.808, "bond_order": 0.78, "charge": -0.5, "hydrogen_bonds_accepted": 0, "angle_from_the_leaving_atom": 77}, {"atoms": "Ti2–Cl6", "group": "Cl", "length_ang": 2.225, "bond_order": 1.01, "charge": -0.34, "hydrogen_bonds_accepted": 0, "angle_from_the_leaving_atom": 174}, {"atoms": "Ti2–O8", "group": "OH₂", "length_ang": 2.052, "bond_order": 0.43, "charge": -0.72, "hydrogen_bonds_accepted": 0, "angle_from_the_leaving_atom": 90}], "other_imaginary_modes_counted_as_real_per_cm": ["69i"]}, {"point": "the products' complex", "molecules": "TiH₃O₂ClF₃⁻ + NH₄⁺ + H₂O", "free_energy_at_25_C_kJ_per_mol": {"ωB97M-V": -132.6, "PBE0-D3(BJ)": -116.2, "r²SCAN-D4": -130.2, "LC-ωPBE-D3(BJ)": -127.1, "CCSD(T)": -141.4, "ωB97M-V in C-PCM": -144.9}, "energy_without_thermal_terms_by_ωB97M-V_kJ_per_mol": -195.9, "centre": "Ti2", "centre's_charge": 1.5, "centre's_neighbours": [{"atoms": "Ti2–N5", "group": "NH₄, which leaves", "length_ang": 3.911, "bond_order": 0, "charge": -0.61, "hydrogen_bonds_accepted": 0}, {"atoms": "Ti2–F1", "group": "F", "length_ang": 1.896, "bond_order": 0.58, "charge": -0.58, "hydrogen_bonds_accepted": 1}, {"atoms": "Ti2–F3", "group": "F", "length_ang": 1.847, "bond_order": 0.7, "charge": -0.56, "hydrogen_bonds_accepted": 0}, {"atoms": "Ti2–F4", "group": "F", "length_ang": 1.846, "bond_order": 0.7, "charge": -0.55, "hydrogen_bonds_accepted": 0}, {"atoms": "Ti2–Cl6", "group": "Cl", "length_ang": 2.446, "bond_order": 0.57, "charge": -0.62, "hydrogen_bonds_accepted": 0}, {"atoms": "Ti2–O8", "group": "OH", "length_ang": 1.781, "bond_order": 1.15, "charge": -0.72, "hydrogen_bonds_accepted": 0}, {"atoms": "Ti2–O9", "group": "OH₂", "length_ang": 2.367, "bond_order": 0.2, "charge": -0.74, "hydrogen_bonds_accepted": 0}]}], "barrier": {"at_25_C_kJ_per_mol": {"ωB97M-V": 64.5, "PBE0-D3(BJ)": 61.4, "r²SCAN-D4": 59.1, "LC-ωPBE-D3(BJ)": 65.4, "CCSD(T)": 66.4, "ωB97M-V in C-PCM": 66.0}, "range_over_the_methods_kJ_per_mol": 7.3, "that_range_as_percent_of_ωB97M-V's_barrier": 11, "by_ωB97M-V_it_runs": "from intermediate 1 to saddle 2", "its_parts_by_ωB97M-V_kJ_per_mol": {"energy_in_a_vacuum": 39.2, "the_continuum": 32.3, "zero_point_energy": -5.0, "thermal_enthalpy": 0.7, "minus_T_times_entropy": -2.7}, "the_same_rise_by_the_structures'_B3LYP-D4_kJ_per_mol": 57.0}, "rates": [{"celsius": 25, "barrier_by_ωB97M-V_kJ_per_mol": 64.5, "log10_of_the_rate_per_second_with_1_mol_per_L_of_etchant_with_its_parts_together": {"ωB97M-V": 1.5, "PBE0-D3(BJ)": 2.0, "r²SCAN-D4": 2.4, "LC-ωPBE-D3(BJ)": 1.3, "CCSD(T)": 1.2, "ωB97M-V in C-PCM": 1.2}}, {"celsius": 80, "barrier_by_ωB97M-V_kJ_per_mol": 64.5, "log10_of_the_rate_per_second_with_1_mol_per_L_of_etchant_with_its_parts_together": {"ωB97M-V": 3.3, "PBE0-D3(BJ)": 3.8, "r²SCAN-D4": 4.1, "LC-ωPBE-D3(BJ)": 3.2, "CCSD(T)": 3.1, "ωB97M-V in C-PCM": 3.2}}], "net_reaction": {"about": "That bond's reaction with the neutral reagent, between separate molecules in the continuum with no explicit water, each at 1 mol/L but for water, which is pure. Against eight measured equilibria, ωB97M-V's net reactions are 28 kJ/mol (109%) too favourable for the four in which HF replaces a borate's OH, and 6 (47%) off on average for the rest.", "smiles": "Cl + [NH2][Ti]([F])([F])[F] >> N + [F][Ti]([F])([F])[Cl]", "free_energy_at_25_C_kJ_per_mol": {"ωB97M-V": -50.6, "PBE0-D3(BJ)": -54.8, "r²SCAN-D4": -60.9, "LC-ωPBE-D3(BJ)": -49.2, "CCSD(T)": -53.2, "ωB97M-V in C-PCM": -48.8}, "energy_without_thermal_terms_by_ωB97M-V_kJ_per_mol": -61.5}, "starts_in_the_search": 11299, "series": ["MF₃–NH₂, in which what changes is the element M", "TiF₃–NH₂ with each etchant"], "structures_ang": {"the separate cluster": ["N 1.036 0.097 -0.439", "Ti -0.671 -0.037 0.241", "F -1.174 1.593 0.752", "F -1.703 -0.790 -1.002", "F -0.643 -1.096 1.694", "H 1.429 -0.546 -1.132", "H 1.726 0.779 -0.114"], "the reactants' complex": ["F 2.829 -0.778 0.650", "Ti 1.516 0.442 0.528", "F 2.416 1.709 -0.388", "F 1.642 1.089 2.193", "N 0.173 -1.136 1.242", "Cl -1.294 -2.227 -1.574", "O -2.182 0.743 -1.159", "O -0.256 1.523 0.384", "O 0.952 -0.268 -1.352", "H -0.525 -0.745 1.882", "H -0.350 -1.627 0.500", "H 0.695 -1.847 1.763", "H -2.041 -0.223 -1.310", "H -3.055 0.812 -0.741", "H -1.028 1.225 -0.212", "H -0.639 1.891 1.197", "H 0.928 0.359 -2.094", "H 0.220 -0.942 -1.508"], "saddle 1": ["F 1.196 -0.052 0.596", "Ti 0.056 1.360 0.415", "F 0.380 1.353 -1.430", "F 0.890 2.904 0.750", "N -0.168 1.089 2.577", "Cl -1.786 -1.293 0.578", "O -1.706 1.746 0.316", "O 0.125 -2.586 -1.252", "O 0.773 -0.852 -2.881", "H 0.735 1.006 3.053", "H -0.686 0.224 2.764", "H -0.682 1.852 3.026", "H 1.707 -0.921 -3.139", "H -2.335 0.999 0.343", "H -0.529 -2.144 -0.600", "H 0.904 -2.861 -0.734", "H 0.444 -1.836 -1.971", "H 0.683 0.011 -2.411"], "intermediate 1": ["F -1.854 -2.417 -0.816", "Ti -1.023 -0.867 -1.216", "F -0.004 -1.547 -2.570", "F -1.612 0.054 0.279", "N 0.565 -1.577 0.140", "Cl -2.678 -0.027 -2.602", "O -0.220 0.879 2.500", "O 0.214 0.804 -1.459", "O 1.229 2.094 0.546", "H 1.230 -0.835 0.374", "H 0.176 -1.921 1.022", "H 1.098 -2.345 -0.276", "H -0.723 1.474 3.077", "H -0.865 0.557 1.838", "H 0.888 0.751 -2.156", "H 0.623 1.318 -0.680", "H 0.783 1.710 1.344", "H 2.172 1.896 0.655"], "saddle 2": ["F -1.652 -2.532 -0.115", "Ti -1.288 -0.815 -0.559", "F 0.345 -1.283 -1.190", "F -2.243 -0.204 0.850", "N 0.485 -1.450 1.817", "Cl -2.575 -0.588 -2.359", "O 1.220 1.754 -2.421", "O -0.567 1.107 -0.583", "O 0.343 1.402 1.843", "H 1.260 -1.801 1.250", "H 0.845 -1.374 2.773", "H -0.213 -2.198 1.852", "H 1.669 0.966 -2.767", "H 0.803 2.161 -3.197", "H 0.116 1.341 -1.281", "H -0.202 1.397 0.312", "H 0.391 0.411 1.869", "H 1.262 1.706 1.907"], "the products' complex": ["F 0.811 -0.866 -1.014", "Ti 1.582 0.496 0.056", "F 2.525 2.022 0.496", "F 3.111 -0.526 0.215", "N -1.893 -1.178 -0.590", "Cl -0.294 1.896 -0.653", "O -1.778 -0.369 2.154", "O 0.830 0.089 1.618", "O 2.476 1.041 -2.066", "H -1.980 -0.906 0.412", "H -0.889 -1.118 -0.860", "H -2.443 -0.536 -1.170", "H -1.951 -1.023 2.850", "H -2.272 0.424 2.419", "H 1.914 0.766 -2.808", "H -0.122 -0.068 1.858", "H -2.238 -2.135 -0.723", "H 2.611 1.994 -2.193"]}, "run_times": ["search by a learned potential (OrbMol-v2) plus a model of solvation, 6 runs (11 to 18 atoms): 124 to 1,119 s each on 16 vCPUs (AMD EPYC, Intel Xeon).", "convergence of saddles, with the descents to their ends, by B3LYP-D4 in C-PCM water, in PySCF, 2 runs (18 atoms): 517 to 635 s each on 8 vCPUs (AMD EPYC, Intel Xeon).", "relaxation of the lowest candidates by B3LYP-D4 in C-PCM water, in PySCF, 3 runs (18 atoms): 237 to 266 s each on 8 vCPUs (AMD EPYC).", "vibrations by B3LYP-D4 in C-PCM water, in PySCF, 5 runs (18 atoms): 320 to 401 s each on 16 vCPUs (AMD EPYC, Intel Xeon).", "def2-TZVPD single points in PySCF, in four functionals in SMD water, and in ωB97M-V also in C-PCM and a vacuum, 10 runs (2 to 18 atoms): 9 to 529 s each on 4 vCPUs (AMD EPYC).", "search by a learned potential (OrbMol-v2) plus a model of solvation, 4 runs (2 to 7 atoms): 9 to 135 s each on 4 vCPUs (AMD EPYC).", "relaxation of the lowest candidates by B3LYP-D4 in C-PCM water, in PySCF, 5 runs (2 to 11 atoms): 16 to 324 s each on 4 vCPUs (AMD EPYC, Intel Xeon).", "vibrations by B3LYP-D4 in C-PCM water, in PySCF, 5 runs (2 to 11 atoms): 7 to 170 s each on 4 vCPUs (AMD EPYC)."]}